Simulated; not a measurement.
{"formula": "MgCdSe2", "space_group": "Pmc2_1", "property": "Raman spectrum", "method": {"name": "harmonic modes at Γ, from force constants by displacements in r²SCAN+rVV10, and Born charges and Raman tensors by perturbation theory in r²SCAN, with Placzek's formula for a powder's areas at 532 nm and 300 K, off resonance", "program": "The DFT code, with our own scripts for the modes, their symmetries and their areas", "known_error": "In our tests on 40 insulators, half of 110 measured Raman lines were met within 1.4%, and nine in ten within 7%; the line of largest area was the one that is measured strongest in 8 of 10 crystals (whose spectra we took from memory), and no efficiency was set against a measured one."}, "notes": ["Strongest means of largest area. Widths aren't calculated, and a narrow line may stand taller.", "Only a few kinds of bond are examined in naming a mode's motion, so it may also stretch others.", "Stability away from Γ wasn't calculated.", "The remaining notes are on the crystal's structure and ground state.", "The gap in r²SCAN+rVV10 is typically 20 to 30% too narrow, by our tests."], "caution": "Some of these results are doubtful; see the notes after them.", "values": {"lines_allowed_by_symmetry": 21, "strongest_line_cm-1": 80, "strongest_line_percent_of_area": 29, "strongest_line_efficiency_1e-9_per_cm_per_sr": 99, "total_efficiency_1e-9_per_cm_per_sr": 340, "lines": [{"frequency_cm-1": 34, "symmetry": "A2", "area_percent_of_strongest": null, "kinetic_energy_and_motion": "Cd 65%, Se 35%"}, {"frequency_cm-1": 41, "symmetry": "A1", "area_percent_of_strongest": null, "kinetic_energy_and_motion": "Cd 49%, Se 45%"}, {"frequency_cm-1": 52, "symmetry": "A2", "area_percent_of_strongest": 86, "kinetic_energy_and_motion": "Se 77%, Mg 23%"}, {"frequency_cm-1": 59, "symmetry": "B1", "area_percent_of_strongest": 61, "kinetic_energy_and_motion": "Se 55%, Cd 29%, Mg 16%"}, {"frequency_cm-1": 62, "symmetry": "B2", "area_percent_of_strongest": 21, "kinetic_energy_and_motion": "Cd 53%, Se 40%"}, {"frequency_cm-1": 80, "symmetry": "A1", "area_percent_of_strongest": 100, "kinetic_energy_and_motion": "Se 53%, Cd 30%, Mg 17%"}, {"frequency_cm-1": 130, "symmetry": "B2", "area_percent_of_strongest": 2, "kinetic_energy_and_motion": "Se 59%, Cd 35%"}, {"frequency_cm-1": 156, "symmetry": "B2", "area_percent_of_strongest": 2, "kinetic_energy_and_motion": "Se 69%, Cd 25%; stretches Cd–Se"}, {"frequency_cm-1": 158, "symmetry": "A1", "area_percent_of_strongest": 14, "kinetic_energy_and_motion": "Se 50%, Cd 47%; stretches Cd–Se"}, {"frequency_cm-1": 169, "symmetry": "A1", "area_percent_of_strongest": 32, "kinetic_energy_and_motion": "Se 86%; stretches Cd–Se"}, {"frequency_cm-1": 171, "symmetry": "A2", "area_percent_of_strongest": "<1", "kinetic_energy_and_motion": "Se 65%, Cd 35%; stretches Cd–Se"}, {"frequency_cm-1": 174, "symmetry": "B1", "area_percent_of_strongest": 3, "kinetic_energy_and_motion": "Se 67%, Cd 32%; stretches Cd–Se"}, {"frequency_cm-1": 176, "symmetry": "B2", "area_percent_of_strongest": 2, "kinetic_energy_and_motion": "Se 71%, Cd 28%; stretches Cd–Se"}, {"frequency_cm-1": 181, "symmetry": "A1", "area_percent_of_strongest": 10, "kinetic_energy_and_motion": "Se 76%, Cd 22%; stretches Cd–Se"}, {"frequency_cm-1": 184, "symmetry": "B2", "area_percent_of_strongest": 3, "kinetic_energy_and_motion": "Se 81%, Cd 19%; stretches Cd–Se"}, {"frequency_cm-1": 277, "symmetry": "A1", "area_percent_of_strongest": 2, "kinetic_energy_and_motion": "Mg 75%, Se 25%; stretches Mg–Se"}, {"frequency_cm-1": 279, "symmetry": "A1", "area_percent_of_strongest": 1, "kinetic_energy_and_motion": "Mg 89%; stretches Mg–Se"}, {"frequency_cm-1": 281, "symmetry": "B1", "area_percent_of_strongest": "<1", "kinetic_energy_and_motion": "Mg 76%, Se 24%; stretches Mg–Se"}, {"frequency_cm-1": 281, "symmetry": "A2", "area_percent_of_strongest": 2, "kinetic_energy_and_motion": "Mg 77%, Se 23%; stretches Mg–Se"}, {"frequency_cm-1": 285, "symmetry": "B2", "area_percent_of_strongest": "<1", "kinetic_energy_and_motion": "Mg 86%; stretches Mg–Se"}, {"frequency_cm-1": 292, "symmetry": "B2", "area_percent_of_strongest": 1, "kinetic_energy_and_motion": "Mg 87%; stretches Mg–Se"}], "optical_modes_by_where_symmetry_allows_them": {"Raman": "4A2", "Raman and infrared": "7A1 + 3B1 + 7B2"}, "mean_electronic_permittivity": 5.12}, "structure": {"cell": {"a": 4.265, "b": 7.364, "c": 6.928}, "sites": [["Mg", "2a", 0, 0.1665, 0], ["Cd", "2b", 0.5, 0.3317, 0.4983], ["Se", "2a", 0, 0.1594, 0.6297], ["Se", "2b", 0.5, 0.3269, 0.1157]], "relaxed_in": "r²SCAN+rVV10", "starting_structure": "a calculated one from the Alexandria database"}, "ground_state": {"method": "r²SCAN+rVV10", "program": "dft", "energy_above_hull_meV_per_atom": 12, "magnetic_order": "none"}, "notes_on_the_results": {"notes": ["Its lines under 50 cm⁻¹ aren't counted among the strongest, in the shares or in the efficiencies. They lie close to the laser's own line, and their areas go nearly as the inverse square of an unsure frequency. As calculated, and in percent of the strongest line above 50 cm⁻¹, those areas are 134 at 34 and 7 at 41 cm⁻¹.", "The line at 52 cm⁻¹ is 86% as strong as the strongest, so a small error could make them change places.", "In the vibration at 80 cm⁻¹, with the largest move of an atom taken as 0.1 Å, the first-order changes of length include −0.03 to +0.04 Å for Cd–Se (2.64 to 2.65 Å long).", "For the three strongest lines above 50 cm⁻¹, the sites with at least 15% of the kinetic energy are: Se1 (51%), Cd (30%) and Mg (17%) in the A1 line at 80 cm⁻¹; Se2 (76%) and Mg (23%) in the A2 line at 52 cm⁻¹; Se2 (48%), Cd (29%) and Mg (16%) in the B1 line at 59 cm⁻¹. An element's sites are numbered in the structure's order.", "With a least direct gap of only 2.12 eV in r²SCAN+rVV10, the Raman strengths are rough, and in our test a gap of 1.2 eV gave ZnO the wrong strongest line. They grow fast as a gap narrows, so any error in the gap shows in them, and a laser of 2.33 eV that is near the real gap, or above it, gives other strengths, by resonance.", "Polar modes are given at their transverse frequencies, with only the Raman area that is scattered within about 15 cm⁻¹ of those. Their longitudinal and oblique waves scatter at other frequencies, up to 325 cm⁻¹, and are left out of the lines, the total and the shares."]}, "run_times": {"this_property": ["r²SCAN+rVV10 finite-difference Γ-point phonons with their ground state (8 atoms, 72 k-points): 50 s on 16 vCPUs (AMD EPYC).", "r²SCAN DFPT permittivity and Born charges with their ground state (8 atoms, 72 k-points, 200-point k-mesh for the density and further k-points of its own for the field's response): 36 s on 16 vCPUs (AMD EPYC).", "r²SCAN DFPT Raman tensors and χ⁽²⁾ with their ground state (8 atoms, 72 k-points, 270-point k-mesh for the density and further k-points of its own for the field's response): 5.0 min on 16 vCPUs (Intel Xeon).", "Together these used 1.7 vCPU-hours."]}}